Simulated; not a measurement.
{"material": "amorphous Al₅₀Si₅₀ oxynitride with 28% N", "family": "silicate glasses and oxynitrides", "design": {"base": "Si", "second": "Al", "second_percent": 50, "third": null, "third_percent": 0, "fourth": null, "fourth_percent": 0, "nitrogen": 28}, "nominal_atomic_percent": {"Al": 19.72, "N": 16.96, "O": 43.6, "Si": 19.72}, "method": "The learned potential PET-MAD-S 1.6 cooled 6 melts of about 99 atoms (starting temperature 3700 to 4100 K) at 82 to 91 K/ps, with its pressure corrected to DFT's, to 45% of their starting temperature, and then to 300 K in a few ps. r²SCAN+rVV10 then relaxed each glass's atoms and volume at 0 K. Springs kept the hot anions from pairing. So fast a quench leaves more disorder than a real glass has, and the composition may really crystallise or unmix. VASP then calculated the cells in r²SCAN+rVV10 at one k-point, without spin. A cell counts as relaxed if no force is over 0.15 eV/Å. A learned potential proposes how the ions follow a strain or a field, and directions in which it slides are pinned. That can leave one cell's modulus a fifth too high. The moduli are Voigt's averages, an upper bound. Neighbours are counted within 1.32 times the cation's usual distance to its three nearest anions, and their means are over the cations. The mean bond length averages each kind of bond's median. The formation energy is from the elements' crystals and molecules, whose runs had their own cutoff and k-meshes, with no correction. The electrons' responses are plain r²SCAN's. The spectrum is of independent electrons on a finer mesh, with the empty bands raised by HSE06's shift. Tauc's line is fitted where α is 30,000 to 200,000 per cm, and no gap is given where it ends well below the cells' lowest transitions. The index is at 633 nm, from ε∞ in a finite field, with that spectrum's dispersion.", "check_against_measurements": {"summary": "Against measurements on dense films and bulk glasses of oxides and oxynitrides, this method's mean error, and its root-mean-square error in a change, were: density 1% low and 5% (45 cases); Young's modulus 18% low and 21% (29 cases); index 1% high and 3% (34 cases); dielectric constant κ 3% low and 37% (76 cases); Tauc gap 13% low and 23% (31 cases, and 1 with no value). Over amorphous materials of all sorts, they were 1% high and 2% for 50 bond lengths, and 1% high and 13% for 53 coordination numbers. No formation energy or thermal conductivity was compared.", "properties": {"density": {"bar": "met", "least_change_taken_as_resolved": "12%"}, "Young's modulus": {"bar": "missed, with an error in a change of 21% (23% among films), against a bar of 11% and 64% for predicting no change", "least_change_taken_as_resolved": "26%"}, "refractive index": {"bar": "missed, with an error in a change of 4.1% among films, against a bar of 3.5% and 19% for predicting no change", "least_change_taken_as_resolved": "7%"}, "dielectric constant κ": {"bar": "missed, with an error in a change of 37% (45% among films), against a bar of 15% and 90% for predicting no change", "least_change_taken_as_resolved": "45%"}, "Tauc gap": {"bar": "missed, with an error in a change of 23%, against a bar of 9% and 39% for predicting no change", "least_change_taken_as_resolved": "26%"}, "mean bond length": {"bar": "missed, with an error in a change of 2.7% among films, against a bar of 2% and 22% for predicting no change", "least_change_taken_as_resolved": "4%"}, "mean coordination number": {"bar": "missed, with an error in a change of 13% (15% among films), against a bar of 10% and 69% for predicting no change", "least_change_taken_as_resolved": "17%"}}}, "density_g_per_cm3": {"mean": 2.886, "standard_error": 0.024, "cells": 6}, "youngs_modulus_gpa": {"mean": 149.147, "standard_error": 4.942, "cells": 6}, "refractive_index": {"mean": 1.727, "standard_error": 0.008, "cells": 4}, "static_dielectric_constant": {"mean": 7.303, "standard_error": 0.126, "cells": 4}, "tauc_gap_ev": {"mean": 5.508, "standard_error": 0.057, "cells": 4}, "mean_coordination": {"mean": 4.191, "standard_error": 0.017, "cells": 6}, "mean_bond_length_angstrom": {"mean": 1.756, "standard_error": 0.003, "cells": 6}, "formation_energy_ev_per_atom": {"mean": -2.481, "standard_error": 0.008, "cells": 6}, "reuss_lower_bound_on_youngs_modulus_gpa": 141.118, "neighbours": {"Al": {"N": {"number": 1.256, "median_distance_angstrom": 1.873}, "O": {"number": 3.094, "median_distance_angstrom": 1.819}}, "N": {"Al": {"number": 1.455, "median_distance_angstrom": 1.873}, "Si": {"number": 1.792, "median_distance_angstrom": 1.716}}, "O": {"Al": {"number": 1.392, "median_distance_angstrom": 1.819}, "Si": {"number": 1.135, "median_distance_angstrom": 1.644}}, "Si": {"N": {"number": 1.534, "median_distance_angstrom": 1.716}, "O": {"number": 2.5, "median_distance_angstrom": 1.644}}}, "spectrum": {"note": "Near and below the gap it includes the defect states that so fast a quench leaves.", "photon_energy_ev": [4.5, 5.0, 5.5, 6.0, 6.5, 7.0, 7.5, 8.0, 8.5], "epsilon_2": [0.002, 0.02, 0.041, 0.126, 0.237, 0.471, 0.805, 1.176, 1.574]}, "notes_on_the_results": {"remarks": ["HSE06's highest filled and lowest empty levels at Γ, which may be a defect's, lie 4.77, 4.61, 4.88, 4.20 eV apart in the cells. It puts the six levels on each side of the gap 0.98 eV further apart, on average, than r²SCAN does.", "Tauc's line is fitted to the cells' mean r²SCAN spectrum of independent electrons, raised by that much, where α is 30,000 to 200,000 cm⁻¹. α first reaches 10,000 cm⁻¹ at 5.70 eV and 100,000 cm⁻¹ at 7.15 eV.", "The cells' own indices are 1.703, 1.743, 1.731, 1.729, and those cells' mean density is 2.888 g/cm³."]}, "run_times": ["melt and quench on the learned potential PET-MAD-S 1.6 (with VASP's single points, to correct its pressure), 6 runs (99 to 101 atoms): 4,820 to 10,367 s each on 4 vCPUs (AMD EPYC, Intel Xeon).", "r²SCAN+rVV10 relaxation in VASP, 6 runs (99 to 101 atoms): 180 to 293 s each on 16 vCPUs (AMD EPYC, Intel Xeon).", "r²SCAN response to a field in VASP, 4 runs (99 to 101 atoms): 464 to 1,090 s each on 16 vCPUs (AMD EPYC, Intel Xeon).", "r²SCAN+rVV10 force constants in VASP, 4 runs (99 to 101 atoms): 348 to 818 s each on 16 vCPUs (AMD EPYC, Intel Xeon).", "r²SCAN+rVV10 elastic constants in VASP, 6 runs (99 to 101 atoms): 590 to 1,012 s each on 16 vCPUs (AMD EPYC, Intel Xeon).", "HSE06 levels in VASP, 4 runs (99 to 101 atoms): 73 to 134 s each on 16 vCPUs (AMD EPYC, Intel Xeon).", "r²SCAN optical spectrum in VASP, 4 runs (99 to 101 atoms): 412 to 694 s each on 16 vCPUs (AMD EPYC)."]}